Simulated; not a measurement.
{"formula": "YAl3N4", "space_group": "Cm", "property": "a dopant's or impurity's charge states, levels and formation energy", "of": {"defect": "Cr on Al's site", "site": ["Al", "2a", 0.7508, 0, 0.414]}, "series": ["Guests on Al's site in YAl3N4 (Cm)", "Cr on Al's site in different crystals"], "results": {"r²SCAN": {"method": {"name": "r²SCAN supercell at one k-point, searched from several starting structures in PBEsol, with more supplied afterwards, corrected for its size, and set against HSE06's band edges, with the energies of the states that are stable or nearly so from a larger supercell of 144 atoms", "program": "VASP 6.6.1 for the supercells and the alignment of the band edges, and our DFT code for the host's permittivities, gap in HSE06 and competing phases, with our own scripts for the search, the relaxations and the size correction", "known_error": "As it's run here, against 45 measured levels of 3d metals on a site (19 in Si or Ge), this method was 0.21 eV off on average, or 17% of the gap (101% at worst), and mostly too high, where guessing mid-gap is 24% off. Any that it didn't find in the gap (8) count as at its edge. That missed our pass mark, since it often mistook the change from one guest to another. As it's run here, 30 levels of 3d metals were 0.19 eV from measured ones on average, or 22% of their mean depth, and mostly too high. Any that it didn't find in the gap (1) count as at its edge. The tests of the method as it's run here weren't blind: the calculation, and our rules for which values count, were refined after results on those cases had been seen, though nothing was fitted to them. With earlier builds and no larger supercell, a blind test passed our mark on 28 levels of Ti to Cu, nearly all in tetrahedral semiconductors, whose depths were 0.18 eV from measured ones on average (21% of the mean depth), though both in gaps of over 3.5 eV were 0.8 eV too high. Formation energies were checked only for 8 interstitial 3d metals in Si, and were 0.43 eV (16%) from measured ones on average, and mostly too low.", "formation_energies": "They are VASP's, all lowered by 0.07 eV, which is our DFT code's difference from it on single points at a charge of +1, each with its own elements. That is because VASP's PAW files here are lighter."}, "values": {"host_band_gap_in_HSE06_eV": 3.71, "stable_charges": [3, 1, 0, -1], "further_charges_may_be_stable": true, "transition_levels": [{"charges": "+3/+1", "above_valence_band_eV": 0.74, "below_conduction_band_eV": 2.97}, {"charges": "+1/0", "above_valence_band_eV": 2.1, "below_conduction_band_eV": 1.61}, {"charges": "0/-1", "above_valence_band_eV": 3.04, "below_conduction_band_eV": 0.67}], "formation_energy_with_fermi_level_at_valence_band_top_eV": {"+3": -2.68, "+2": -1.94, "+1": -1.2, "0": 0.9, "-1": 3.94, "-2": 7.86}, "formation_energy_with_fermi_level_in_mid_gap_eV": 0.65, "growth_for_these_energies": {"favours_the_defect": "most", "chemical_potentials_from_elements_at_0_K_eV": {"Cr": 0.0, "Al": -1.51}, "in_equilibrium_with": ["the phases into which the crystal would decompose, in its place", "solid CrN from the Materials Project", "solid AlN from the Materials Project"]}, "unpaired_electrons": {"+3": 0, "+1": 2, "0": 3, "-1": 4}, "capture_of_a_carrier": {"charge_before": 0, "captures": "hole", "zero_phonon_line_eV": 2.1, "relaxation_energy_eV": 0.73, "mean_phonon_energy_meV": 71, "huang_rhys_factor": 10.3, "classical_barrier_to_nonradiative_capture_eV": 0.64, "emission_peak_if_radiative_eV": 1.37, "emission_width_at_300_K_eV": 0.57}}, "bader_charges": {"method": "Bader's partition of r²SCAN's density in our DFT code, on VASP's structures and spins, in units of e. They are usually much smaller than formal charges.", "by_the_cell's_charge": {"+3": {"guest": 1.86, "atom_that_it_replaces": 2.48, "nearest_neighbours": [{"element": "N", "count": 4, "mean_charge": -1.7, "in_the_perfect_crystal": -2.36}]}, "+1": {"guest": 1.7, "atom_that_it_replaces": 2.48, "nearest_neighbours": [{"element": "N", "count": 4, "mean_charge": -2.01, "in_the_perfect_crystal": -2.36}]}, "0": {"guest": 1.53, "atom_that_it_replaces": 2.48, "nearest_neighbours": [{"element": "N", "count": 4, "mean_charge": -2.14, "in_the_perfect_crystal": -2.36}]}, "−1": {"atom_that_it_replaces": 2.48, "nearest_neighbours": [{"element": "N", "count": 4, "mean_charge": -2.23, "in_the_perfect_crystal": -2.36}]}}}, "second_code": {"method": "Our DFT code repeated the stable states in r²SCAN as single points on VASP's structures and spins, with its own PAW files and its own energies of the elements. It then searched each for a lower electronic state, with the spin free and the atoms held. The structures, the band edges, any change in a larger supercell and any hydrogen-like estimate are taken from the first calculation, so those aren't checked.", "levels_above_valence_band": {"(+3/+1)": {"VASP_eV": 0.74, "dft_eV": 0.74, "difference_as_percent_of_the_gap": 0.2}, "(+1/0)": {"VASP_eV": 2.1, "dft_eV": 2.13, "difference_as_percent_of_the_gap": 0.7}, "(0/−1)": {"VASP_eV": 3.04, "dft_eV": 3.05, "difference_as_percent_of_the_gap": 0.3}}, "formation_energy_from_the_elements_in_mid_gap": {"VASP_eV": 2.23, "dft_eV": 2.16, "difference_as_percent": -3.0}, "search_by_charge": {"+3": "It found no state more than 0.05 eV lower.", "+1": "It found no state more than 0.05 eV lower.", "0": "It found no state more than 0.05 eV lower.", "−1": "It found no state more than 0.05 eV lower."}}}, "HSE06": {"method": {"name": "HSE06 supercell at one k-point, with the atoms relaxed from where r²SCAN left them after a search in PBEsol, and from the structures that were supplied afterwards, and corrected for its size, with r²SCAN's changes of energy in a larger supercell of 144 atoms", "program": "Our DFT code, after the semilocal runs in VASP 6.6.1, with our own scripts for the search, the relaxations and the size correction", "known_error": "As it's run here, against 45 measured levels of 3d metals on a site (19 in Si or Ge), this method was 0.18 eV off on average, or 16% of the gap (101% at worst), where guessing mid-gap is 24% off. Any that it didn't find in the gap (7) count as at its edge. That missed our pass mark, since it often mistook the change from one guest to another. As it's run here, 30 levels of 3d metals were 0.18 eV from measured ones on average, or 21% of their mean depth. Any that it didn't find in the gap (5) count as at its edge. The tests of the method as it's run here weren't blind: the calculation, and our rules for which values count, were refined after results on those cases had been seen, though nothing was fitted to them."}, "values": {"host_band_gap_eV": 3.73, "stable_charges": [3, 1, 0, -1], "further_charges_may_be_stable": true, "transition_levels": [{"charges": "+3/+1", "above_valence_band_eV": 0.37, "below_conduction_band_eV": 3.36}, {"charges": "+1/0", "above_valence_band_eV": 1.74, "below_conduction_band_eV": 1.99}, {"charges": "0/-1", "above_valence_band_eV": 2.76, "below_conduction_band_eV": 0.97}], "capture_of_a_carrier": {"charge_before": 1, "captures": "electron", "zero_phonon_line_eV": 1.99, "relaxation_energy_eV": 0.9, "mean_phonon_energy_meV": 80, "huang_rhys_factor": 11.2, "classical_barrier_to_nonradiative_capture_eV": 0.33, "emission_peak_if_radiative_eV": 1.1, "emission_width_at_300_K_eV": 0.66}}}, "DD-RSH-CAM": {"method": {"name": "DD-RSH-CAM supercell at one k-point, with the atoms relaxed from where r²SCAN left them after a search in PBEsol, and from the structures that were supplied afterwards, and corrected for its size, with r²SCAN's changes of energy in a larger supercell of 144 atoms", "program": "Our DFT code, after the semilocal runs in VASP 6.6.1, with our own scripts for the search, the relaxations and the size correction", "known_error": "As it's run here, against 42 measured levels of 3d metals on a site (19 in Si or Ge), this method was 0.23 eV off on average, or 19% of the gap (89% at worst), where guessing mid-gap is 24% off. Any that it didn't find in the gap (7) count as at its edge. That missed our pass mark, since it often mistook the change from one guest to another. It gave no value for 3 more. As it's run here, 27 levels of 3d metals were 0.44 eV from measured ones on average, or 51% of their mean depth. We count that as a miss. Any that it didn't find in the gap (7) count as at its edge. It gave no value for 3 more, which may be the harder ones. The tests of the method as it's run here weren't blind: the calculation, and our rules for which values count, were refined after results on those cases had been seen, though nothing was fitted to them."}, "values": {"host_band_gap_eV": 4.26, "stable_charges": [3, 1, 0, -1], "transition_levels": [{"charges": "+3/+1", "above_valence_band_eV": 0.25, "below_conduction_band_eV": 4.01}, {"charges": "+1/0", "above_valence_band_eV": 1.65, "below_conduction_band_eV": 2.61}, {"charges": "0/-1", "above_valence_band_eV": 2.98, "below_conduction_band_eV": 1.28}], "capture_of_a_carrier": {"charge_before": 1, "captures": "electron", "zero_phonon_line_eV": 2.61, "relaxation_energy_eV": 1.03, "mean_phonon_energy_meV": 83, "huang_rhys_factor": 12.4, "classical_barrier_to_nonradiative_capture_eV": 0.6, "emission_peak_if_radiative_eV": 1.58, "emission_width_at_300_K_eV": 0.72}}}}, "formation_energy_from_the_elements_in_mid_gap": {"about": "The guest comes from its element at 0 K, and any atom that it replaces returns to its own, so no compound limits their chemical potentials. The Fermi level is in the middle of HSE06's gap, and each method has its own lowest charge there. The elements have r²SCAN's structures and magnetic orders in each method, but for weak moments and moves worth under 0.05 eV, and any change that r²SCAN found in a larger supercell is added in each. Unless it's noted otherwise, the r²SCAN and rev-vdW-DF2 values are VASP's, shifted by our DFT code's difference from it on single points in r²SCAN. The HSE06 value comes from the same code and supercells as its levels, with no dispersion forces. The rev-vdW-DF2 value comes from single points in VASP on r²SCAN's structures and spins, at each charge within 0.5 eV of the lowest in r²SCAN. HSE06's and rev-vdW-DF2's formation energies haven't been checked against measurements. The charge in mid-gap is +1 in r²SCAN, 0 in HSE06, +1 in rev-vdW-DF2. HSE06's value rests on elemental Cr, and a hybrid is poorly suited to a magnetic metal.", "r²SCAN": {"program": "VASP, shifted towards our DFT code", "charge": 1, "energy_eV": 2.16}, "HSE06": {"program": "our DFT code", "charge": 0, "energy_eV": 2.27, "by_charge_with_fermi_level_at_valence_band_top_eV": {"+3": -0.22, "+1": 0.53, "0": 2.27, "−1": 5.03}}, "rev-vdW-DF2": {"program": "VASP, shifted towards our DFT code", "charge": 1, "energy_eV": 2.34}, "agreement": {"on_the_sign": "they agree", "spread_eV": 0.18, "spread_as_percent_of_the_mean_size": 8}}, "explaining_quantities": {"about": "These are for the first supercell, and the charges that came out stable, except those whose energy is only an estimate. Each functional relaxes from the last one's structure, and stops once it's predicted to gain under 8 meV more (16 in r²SCAN, after its first step), so distances may be a few hundredths of an Å off its own minimum, or still the last one's. One k-point can split bonds that should be equal, by as much as 6% for a soft centre in a narrow gap, and so a splitting of that size doesn't show a real distortion. A guest's move off its site may be false too. Orbitals are Kohn–Sham ones at the supercell's one k-point, which misses the band edges, and count from that functional's own valence-band top with no correction for the cell's charge, so they aren't transition levels. The nearest atoms needn't all be bonded.", "host_band_edges_on_r²SCAN's_structure_with_the_mean_potentials_aligned": {"r²SCAN": {"valence_band_top_eV": 0.0, "conduction_band_bottom_eV": 2.99}, "HSE06": {"valence_band_top_eV": -0.67, "conduction_band_bottom_eV": 3.04}}, "host_static_permittivity_in_r²SCAN_principal_values": [9.7, 9.8, 11.6], "r²SCAN": {"moments_and_shares": "within VASP's atomic spheres", "nearest_atoms_of_the_replaced_atom_Å": {"N": [1.86, 1.95, 2.0, 2.0]}, "by_charge": {"+3": {"nearest_atoms_Å": {"N": [1.73, 1.76, 1.76, 1.8]}, "guest_off_its_site_Å": 0.24, "largest_move_of_a_host_atom_Å": 0.78, "the_cell's_moment_μB": 0, "highest_filled_orbital": {"eV": -0.11, "percent_on_the_guest": 0}, "lowest_empty_orbital": {"eV": 1.24, "percent_on_the_guest": 67}}, "+1": {"nearest_atoms_Å": {"N": [1.8, 1.95, 1.97, 1.97]}, "guest_off_its_site_Å": 0.06, "largest_move_of_a_host_atom_Å": 0.12, "the_cell's_moment_μB": 2, "moment_on_the_guest_μB": 1.83, "highest_filled_orbital": {"eV": 0.37, "percent_on_the_guest": 56}, "lowest_empty_orbital": {"eV": 1.98, "percent_on_the_guest": 71}}, "0": {"nearest_atoms_Å": {"N": [1.88, 2.06, 2.09, 2.09]}, "guest_off_its_site_Å": 0.09, "largest_move_of_a_host_atom_Å": 0.14, "the_cell's_moment_μB": 3, "moment_on_the_guest_μB": 2.55, "highest_filled_orbital": {"eV": 1.33, "percent_on_the_guest": 68}, "lowest_empty_orbital": {"eV": 2.41, "percent_on_the_guest": 73}}, "-1": {"nearest_atoms_Å": {"N": [1.98, 2.11, 2.16, 2.31]}, "guest_off_its_site_Å": 0.13, "largest_move_of_a_host_atom_Å": 0.24, "the_cell's_moment_μB": 4, "moment_on_the_guest_μB": 3.16, "highest_filled_orbital": {"eV": 2.14, "percent_on_the_guest": 75}, "lowest_empty_orbital": {"eV": 2.92, "percent_on_the_guest": 67}}}}, "HSE06": {"moments_and_shares": "Hirshfeld's and Voronoi's, in our DFT code", "nearest_atoms_of_the_replaced_atom_Å": {"N": [1.86, 1.95, 2.0, 2.0]}, "by_charge": {"+3": {"nearest_atoms_Å": {"N": [1.71, 1.72, 1.73, 1.79]}, "guest_off_its_site_Å": 0.25, "largest_move_of_a_host_atom_Å": 0.81, "the_cell's_moment_μB": 0, "highest_filled_orbital": {"eV": -0.1, "percent_on_the_guest": 0}, "lowest_empty_orbital": {"eV": 2.37, "percent_on_the_guest": 57}}, "+1": {"nearest_atoms_Å": {"N": [1.79, 1.93, 1.95, 1.95]}, "guest_off_its_site_Å": 0.06, "largest_move_of_a_host_atom_Å": 0.13, "the_cell's_moment_μB": 2, "moment_on_the_guest_μB": 1.92, "highest_filled_orbital": {"eV": 0.01, "percent_on_the_guest": 25}, "lowest_empty_orbital": {"eV": 3.1, "percent_on_the_guest": 55}}, "0": {"nearest_atoms_Å": {"N": [1.88, 2.05, 2.07, 2.08]}, "guest_off_its_site_Å": 0.08, "largest_move_of_a_host_atom_Å": 0.13, "the_cell's_moment_μB": 3, "moment_on_the_guest_μB": 2.74, "highest_filled_orbital": {"eV": 0.89, "percent_on_the_guest": 45}, "lowest_empty_orbital": {"eV": 3.59, "percent_on_the_guest": 57}}, "-1": {"nearest_atoms_Å": {"N": [2.0, 2.12, 2.17, 2.3]}, "guest_off_its_site_Å": 0.11, "largest_move_of_a_host_atom_Å": 0.25, "the_cell's_moment_μB": 4, "moment_on_the_guest_μB": 3.5, "highest_filled_orbital": {"eV": 1.75, "percent_on_the_guest": 56}, "lowest_empty_orbital": {"eV": 4.18, "percent_on_the_guest": 48}}}}, "DD-RSH-CAM": {"moments_and_shares": "Hirshfeld's and Voronoi's, in our DFT code", "nearest_atoms_of_the_replaced_atom_Å": {"N": [1.86, 1.95, 2.0, 2.0]}, "by_charge": {"+3": {"nearest_atoms_Å": {"N": [1.7, 1.71, 1.71, 1.78]}, "guest_off_its_site_Å": 0.26, "largest_move_of_a_host_atom_Å": 0.86, "the_cell's_moment_μB": 0, "highest_filled_orbital": {"eV": -0.11, "percent_on_the_guest": 0}, "lowest_empty_orbital": {"eV": 3.47, "percent_on_the_guest": 56}}, "+1": {"nearest_atoms_Å": {"N": [1.79, 1.92, 1.95, 1.95]}, "guest_off_its_site_Å": 0.05, "largest_move_of_a_host_atom_Å": 0.12, "the_cell's_moment_μB": 2, "moment_on_the_guest_μB": 2.05, "highest_filled_orbital": {"eV": -0.09, "percent_on_the_guest": 0}, "lowest_empty_orbital": {"eV": 3.98, "percent_on_the_guest": 53}}, "0": {"nearest_atoms_Å": {"N": [1.91, 2.06, 2.07, 2.07]}, "guest_off_its_site_Å": 0.09, "largest_move_of_a_host_atom_Å": 0.13, "the_cell's_moment_μB": 3, "moment_on_the_guest_μB": 2.81, "highest_filled_orbital": {"eV": 0.28, "percent_on_the_guest": 23}, "lowest_empty_orbital": {"eV": 4.6, "percent_on_the_guest": 46}}, "-1": {"nearest_atoms_Å": {"N": [2.04, 2.14, 2.2, 2.31]}, "guest_off_its_site_Å": 0.1, "largest_move_of_a_host_atom_Å": 0.27, "the_cell's_moment_μB": 4, "moment_on_the_guest_μB": 3.61, "highest_filled_orbital": {"eV": 1.15, "percent_on_the_guest": 41}, "lowest_empty_orbital": {"eV": 5.14, "percent_on_the_guest": 5}}}}}, "structure": {"host": {"relaxed_in": "r²SCAN", "relaxed_by": "our DFT code", "cell": {"a": 11.845, "b": 3.271, "c": 5.736, "beta": 118.34}, "sites": [["Y", "2a", 0, 0, 0], ["Al", "2a", 0.2359, 0, 0.8852], ["Al", "2a", 0.4979, 0, 0.4855], ["Al", "2a", 0.7508, 0, 0.414], ["N", "2a", 0.053, 0, 0.6809], ["N", "2a", 0.3036, 0, 0.2896], ["N", "2a", 0.5731, 0, 0.2669], ["N", "2a", 0.7878, 0, 0.784]], "starting_structure": "an ordered model of a disordered alloy, made by putting other elements into a structure from the Materials Project or the Crystallography Open Database and relaxing it with the learned potential PET-OMat"}, "defect_in_r²SCAN": {"supercell_vectors_Å": [[0.0, -9.812, 0.0], [9.133, 0.0, 5.029], [-8.634, -4.906, 5.067]], "the_16_nearest_atoms_from_the_guest_by_charge_Å": {"+3": [["N", -1.52, 0.0, -0.82], ["N", 0.89, 1.49, -0.27], ["N", 0.89, -1.49, -0.27], ["N", -0.64, 0.0, 1.69], ["Y", 1.39, 0.0, 2.69], ["Al", -1.49, -1.71, 2.21], ["Al", -1.49, 1.71, 2.21], ["Al", -3.18, 0.0, 0.22], ["N", 3.02, 0.0, 1.26], ["Y", -1.7, -1.62, -2.32], ["Y", -1.7, 1.63, -2.32], ["Al", 2.87, 1.6, 0.29], ["Al", 2.87, -1.61, 0.29], ["Al", -0.02, 3.32, -0.12], ["Al", -0.02, -3.32, -0.12], ["N", -3.05, 1.64, 1.13]], "+1": [["N", -1.67, 0.0, -0.67], ["N", -0.63, 0.0, 1.84], ["N", 0.9, 1.64, -0.63], ["N", 0.9, -1.64, -0.63], ["N", 2.78, 0.0, 1.33], ["Al", 2.71, 1.64, 0.36], ["Al", 2.71, -1.64, 0.36], ["Y", 1.3, 0.0, 2.96], ["Y", -1.91, -1.62, -2.09], ["Y", -1.91, 1.63, -2.09], ["Al", -1.52, 1.66, 2.37], ["Al", -1.52, -1.67, 2.37], ["Al", -3.25, 0.0, 0.4], ["Al", -0.08, -3.3, 0.0], ["Al", -0.08, 3.3, 0.0], ["Al", 1.2, 1.63, -2.73]], "0": [["N", -1.75, 0.0, -0.69], ["N", -0.74, 0.0, 1.92], ["N", 0.95, 1.7, -0.75], ["N", 0.95, -1.7, -0.75], ["N", 2.75, 0.0, 1.29], ["Al", 2.67, 1.64, 0.3], ["Al", 2.67, -1.64, 0.3], ["Y", 1.24, 0.0, 2.91], ["Y", -1.9, 1.61, -2.11], ["Y", -1.9, -1.61, -2.11], ["Al", -1.56, -1.65, 2.36], ["Al", -0.07, 3.28, -0.06], ["Al", -1.56, 1.65, 2.36], ["Al", -0.07, -3.28, -0.06], ["Al", -3.27, 0.0, 0.37], ["Al", 1.2, 1.64, -2.75]], "-1": [["N", -1.82, 0.05, -0.77], ["N", -0.75, 0.11, 1.97], ["N", 1.01, -1.72, -0.83], ["N", 1.03, 1.91, -0.81], ["N", 2.75, 0.09, 1.23], ["Al", 2.68, -1.57, 0.24], ["Y", 1.25, 0.1, 2.87], ["Al", -0.05, -3.18, -0.1], ["Al", 2.66, 1.75, 0.25], ["Al", -1.55, -1.55, 2.34], ["Y", -1.88, -1.55, -2.14], ["Y", -1.87, 1.68, -2.11], ["Al", -3.27, 0.08, 0.34], ["Al", -1.55, 1.75, 2.34], ["Al", -0.03, 3.36, -0.1], ["Al", 1.22, -1.56, -2.77]]}}}, "notes": {"on all the methods": ["Charges from +3 to −3 were calculated, in a supercell of 72 atoms whose images lie 9.8 Å apart. There, at one mean-value k-point, away from Γ, VASP relaxed 179 defect structures with PBEsol, and then, with r²SCAN, the best at each charge that the defect held. A relaxation stops, often at its first step in the second functional, once it is predicted to gain under 4 meV more in the first or 8 meV in the second (16 after its first step), and that gain is counted. One that runs out of steps may have up to 50 meV left. The size correction (after Kumagai and Oba) uses a static permittivity of 9.7 to 11.6 by axis. Of the structures in PBEsol, 24 began from random distortions on the reported site, at charges of +3, +2, +1, 0, −1 and −2. Where PBEsol left other forms near the best there, the lowest few were relaxed in r²SCAN too. Last, two in PBEsol began from the best structure of a nearby charge. That stage, with its finds carried to nearby charges, lowered the first supercell's own state by 0.08 eV at −1. After all that, one more structure on the reported site was supplied, since other runs of ours suggested a lower state or a further stable charge. At +3 there was one that we had relaxed from HSE06's structure in a first pass. That one was relaxed in r²SCAN in the first supercell and, if it was sound there, in the larger one, which decides. That lowered r²SCAN's own state by 0.32 eV at +3. No such find was supplied at other charges, whose changes in the larger supercell stay as they were. Any other site is compared with this one as it was before those finds. Each of three sites of Al had its own search through the charges. The numbers here are for the site Al3, on which the defect costs least in r²SCAN, to within 0.05 eV, at a charge of 0.", "The levels on the other sites are only for information, and are from r²SCAN's energies in the first supercell, counted from HSE06's valence-band top. On Al2 it costs 0.01 eV less in mid-gap, and has (+3/+2) at 0.35 eV; (+2/+1) at 0.77 eV; (+1/0) at 2.49 eV; (0/−1) at 2.80 eV; (−1/−2) at 3.69 eV.", "Only the nearest neighbours are listed, so longer bonds may be left out.", "An element's sites are numbered in the order in which the structure lists them.", "Every value leaves out spin–orbit coupling, which in r²SCAN hardly changes the host's gap.", "The host was relaxed with its symmetry kept. On a coarser k-mesh that both codes took, VASP's gap with the supercell's PAW files differs from our DFT code's in HSE06 by −0.021 eV (−0.6%), and in DD-RSH-CAM by −0.032 eV (−0.8%).", "DD-RSH-CAM's share of exact exchange comes from the electronic permittivity in r²SCAN, and wasn't made self-consistent. Fitted to the screening in the random-phase approximation on r²SCAN's bands, its inverse range is 1.39 Å⁻¹.", "The search can still miss a lower structure. In 91 settled defects of a random sample, twelve further random starting structures at each charge that they held lowered the least energy at some Fermi level by over 0.1 eV in 11, in r²SCAN's first supercell. The median of those falls was 0.4 eV (17% of the gap), and the largest 1.9 eV. Counting unstable charges too, 27 of 424 states fell by over 0.1 eV. This record's values include no such further random structures.", "At a charge of −1, the stage with random starts replaced the search's earlier state, for a gain of under 0.5 eV. That earlier state didn't go on to any larger supercell or hybrid, where it could be the lower. ", "To scale any error here, 0.1 eV is 2.7% of this crystal's gap in HSE06. The tests and other runs of ours that the methods' notes cite mostly used earlier builds of the programs."], "on r²SCAN": ["Aligned by the mean electrostatic potential, HSE06's valence-band top lies 0.67 eV below r²SCAN's, and its conduction-band bottom 0.05 eV above r²SCAN's, whose gap is 2.99 eV with the supercell's settings. Unless it is said below, a deep level stays put while those edges move, so its depth changes by that edge's shift.", "With r²SCAN, VASP also relaxed the states that are stable or nearly so in a larger supercell, of 144 atoms whose images lie 12.4 Å apart, and corrected them likewise. That changed their energies by −0.08 eV at +3, 0.00 eV at +2, +0.01 eV at +1, 0.00 eV at 0, −0.03 eV at −1 and +0.01 eV at −2. The results include those changes, while the structures and the relaxation that follows a capture are the first cell's. Any other charge takes the change of the nearest one that was repeated. Counting from the valence-band top, the first cell alone gave (+3/+2) at 0.66 eV; (+2/+1) at 0.72 eV; (+1/0) at 2.10 eV; (0/−1) at 3.07 eV.", "The level (+3/+1) takes more than one electron at once, but there the charge +2 lies 0.01 eV higher, so near that a negative U isn't shown.", "At a charge of +3, it has 4 N at 1.73 to 1.80 Å, where Al had 4 N at 1.86 to 2.00 Å, and 2 Al atoms have moved 0.8 Å away from the defect's site. At a charge of +1, with two unpaired electrons and 91% of the atoms' spin on one Cr, it has 4 N at 1.80 to 1.97 Å, where Al had 4 N at 1.86 to 2.00 Å. At a charge of 0, with three unpaired electrons and 95% of the atoms' spin on one Cr, it has 4 N at 1.88 to 2.09 Å, where Al had 4 N at 1.86 to 2.00 Å. At a charge of −1, with four unpaired electrons and 95% of the atoms' spin on one Cr, it has 4 N at 1.98 to 2.31 Å, where Al had 4 N at 1.86 to 2.00 Å.", "These energies put the crystal 276 meV per atom above its competing phases of other formulas, so it is taken as level with them, which narrows the chemical potentials' range or fixes them.", "At a charge of 0 the defect can capture a hole from the valence-band top, which frees 2.10 eV. The atoms then move, by 1.4 amu^½ Å in mass-weighted distance, and give 0.73 eV to phonons, so the emission peaks at 1.37 eV. Of that relaxation, 0.21 eV is the correction for the cell's size, mostly for the ions' polarisation beyond it. The motion and its forces are only those within the cell. By the forces that set off that motion, the phonons' mean energy is 71 meV, and so the Huang–Rhys factor is 10. That makes the band 0.54 eV wide at half its height in the cold, and 0.57 eV at 300 K. The two states' parabolas cross 0.64 eV up, which is the classical barrier to capture without light. Any error in HSE06's gap passes into these energies. Stiff modes rule the phonons' mean energy, so the Huang–Rhys factor is a lower bound. This isn't the light of a transition within Cr's own d or f shells, which wasn't calculated. The hole is taken from its band's edge, though by this method it first traps itself in this crystal, by perhaps 0.18 eV, which would lower the zero-phonon line by as much. In our tests of an earlier version of this method in GaN, emission peaks were 0.15 to 0.9 eV too low, or 4 to 26% of its gap.", "At a charge of +1 at least one starting structure didn't settle, or moved atoms too far out for this cell, and is left out. Where Cr has a partly filled d or f shell, its levels are less sure, since r²SCAN misplaces such a shell.", "With the Fermi level at the valence-band top, the formation energy is 12.57 eV at a charge of −3. By these runs that charge is never stable, and in a larger cell the defect may not keep it.", "N₂ is taken as no richer than at 1000 K and 1 bar, and all else is at 0 K. With the Fermi level less than 1.20 eV above the valence-band top its energy is below zero, so it would form until it had pushed the Fermi level back. No growth is in equilibrium with so unstable a crystal. ", "The size correction reaches 1.7 eV in the first supercell, so the energy at a charge of +3 is less sure. HSE06 often makes so wide a gap too narrow, by a few tenths of an eV or, in the widest, by over 2 eV, so levels may lie further from one edge or both than is given, and one just inside the true gap may be missed. The edges' error also passes into the formation energies of charged states, and of those with a shallow or localised carrier.", "The chemical potentials rest on energies at 0 K in r²SCAN, by our DFT code, of the elements, the host and any competing phases, each relaxed within its symmetry and searched for lower magnetic states in small cells. Those phases were picked from lists of known and predicted crystals by earlier calculations and learned potentials' estimates, so one may have been missed. Unmeasured cells that seem to be only the host with a little of the guest weren't counted.", "The formation energy depends only on the difference between the two chemical potentials, and other pairs may give the same."], "on HSE06": ["Our DFT code then relaxed the perfect cell and eight of the defect's structures in HSE06, on the same lattice. The perfect cell's atoms moved by up to 0.01 Å, which gained 0.02 eV, and the defect's structures were given the same moves beforehand. The valence-band top and the gap of 3.73 eV are HSE06's by our DFT code for the crystal's own cell, whose atoms were relaxed likewise, but on a k-mesh and with its symmetry kept. That widened the gap by 0.02 eV.", "At each structure's end our DFT code searched for a lower electronic state, with the net spin free. The atoms were held in that search, so it can miss a state that is lower only once they have moved. For the states that count it found none more than 0.03 eV lower.", "Last, this hybrid relaxed the defect straight from each supplied structure. At +3 that gave no clearly lower state that is counted.", "With r²SCAN, VASP also relaxed the states that are stable or nearly so in a larger supercell, of 144 atoms whose images lie 12.4 Å apart, and corrected them likewise. That changed their energies by −0.08 eV at +3, 0.00 eV at +2, +0.01 eV at +1, 0.00 eV at 0, −0.03 eV at −1 and +0.01 eV at −2. HSE06 wasn't run in that cell, and its energies at those charges are given the same changes. Any other charge takes the change of the nearest one that was repeated.", "As the Fermi level rises through the gap, the defect's charge goes from +3 to +1, then 0, then −1. (+3/+1) lies 0.37 eV above the valence-band top and 3.36 eV below the conduction-band bottom. It takes more than one electron at once, but there the charge +2 lies 0.09 eV higher, so near that a negative U isn't shown. (+1/0) lies 1.74 eV above the valence-band top and 1.99 eV below the conduction-band bottom. (0/−1) lies 2.76 eV above the valence-band top and 0.97 eV below the conduction-band bottom.", "Counting from the valence-band top, the study from r²SCAN's energies, in HSE06's gap of 3.71 eV on r²SCAN's structure, has (+3/+1) at 0.74 eV; (+1/0) at 2.10 eV; (0/−1) at 3.04 eV.", "At a charge of +3, it has 4 N at 1.71 to 1.79 Å, where Al had 4 N at 1.86 to 2.00 Å, and 2 Al atoms have moved 0.8 Å away from the defect's site. At a charge of +1, with two unpaired electrons and 92% of the atoms' spin on one Cr, it has 4 N at 1.79 to 1.95 Å, where Al had 4 N at 1.86 to 2.00 Å. At a charge of 0, with three unpaired electrons and 91% of the atoms' spin on one Cr, it has 4 N at 1.88 to 2.08 Å, where Al had 4 N at 1.86 to 2.00 Å. At a charge of −1, with four unpaired electrons and 87% of the atoms' spin on one Cr, it has 4 N at 2.00 to 2.30 Å, where Al had 4 N at 1.86 to 2.00 Å.", "The defect's own relaxation in HSE06 gained 0.47 eV at +3, 0.04 eV at +2, 0.02 eV at +1, 0.01 eV at 0, 0.02 eV at −1, 0.02 eV at −2 and 0.02 eV at −3.", "At a charge of +1 the defect can capture an electron from the conduction-band bottom, which frees 1.99 eV. The atoms then move, by 1.4 amu^½ Å in mass-weighted distance, and give 0.90 eV to phonons, so the emission peaks at 1.10 eV. Of that relaxation, 0.20 eV is the correction for the cell's size, mostly for the ions' polarisation beyond it. The motion and its forces are only those within the cell. By the forces that set off that motion, the phonons' mean energy is 80 meV, and so the Huang–Rhys factor is 11. That makes the band 0.63 eV wide at half its height in the cold, and 0.66 eV at 300 K. The two states' parabolas cross 0.33 eV up, which is the classical barrier to capture without light. Any error in HSE06's gap passes into these energies. Stiff modes rule the phonons' mean energy, so the Huang–Rhys factor is a lower bound. This isn't the light of a transition within Cr's own d or f shells, which wasn't calculated. This hybrid's light, as it's calculated here, wasn't checked against measurement.", "At a charge of +1 at least one starting structure didn't settle, or moved atoms too far out for this cell, and is left out. Where Cr has a partly filled d or f shell, its levels are less sure, since its starting structures and spins come mostly from semilocal functionals, and a hybrid too can misplace such a shell.", "HSE06 often makes so wide a gap too narrow, by a few tenths of an eV or, in the widest, by over 2 eV, so levels may lie further from one edge or both than is given, and one just inside the true gap may be missed."], "on DD-RSH-CAM": ["Our DFT code then relaxed the perfect cell and eight of the defect's structures in DD-RSH-CAM, on the same lattice. The perfect cell's atoms moved by up to 0.01 Å, which gained 0.03 eV, and the defect's structures were given the same moves beforehand. The valence-band top and the gap of 4.26 eV are DD-RSH-CAM's by our DFT code for the crystal's own cell, whose atoms were relaxed likewise, but on a k-mesh and with its symmetry kept. That widened the gap by 0.04 eV. DD-RSH-CAM's share of exact exchange falls from 100% at short range to 20% at long range, which is the inverse of the crystal's electronic permittivity, and is half way between at 0.3 Å.", "At each structure's end our DFT code searched for a lower electronic state, with the net spin free. The atoms were held in that search, so it can miss a state that is lower only once they have moved. For the states that count it found none more than 0.03 eV lower.", "Last, this hybrid relaxed the defect straight from each supplied structure. At +3 that gave no clearly lower state that is counted.", "With r²SCAN, VASP also relaxed the states that are stable or nearly so in a larger supercell, of 144 atoms whose images lie 12.4 Å apart, and corrected them likewise. That changed their energies by −0.08 eV at +3, 0.00 eV at +2, +0.01 eV at +1, 0.00 eV at 0, −0.03 eV at −1 and +0.01 eV at −2. DD-RSH-CAM wasn't run in that cell, and its energies at those charges are given the same changes. Any other charge takes the change of the nearest one that was repeated.", "As the Fermi level rises through the gap, the defect's charge goes from +3 to +1, then 0, then −1. (+3/+1) lies 0.25 eV above the valence-band top and 4.01 eV below the conduction-band bottom. It takes more than one electron at once (negative U), and there the charge +2 lies 0.25 eV higher. (+1/0) lies 1.65 eV above the valence-band top and 2.61 eV below the conduction-band bottom. (0/−1) lies 2.98 eV above the valence-band top and 1.28 eV below the conduction-band bottom.", "Counting from the valence-band top, the study from r²SCAN's energies, in HSE06's gap of 3.7 eV, has (+3/+1) at 0.74 eV; (+1/0) at 2.10 eV; (0/−1) at 3.04 eV. That puts (+3/+1) 2.97 eV, (+1/0) 1.61 eV and (0/−1) 0.67 eV below HSE06's conduction-band bottom.", "At a charge of +3, it has 4 N at 1.70 to 1.78 Å, where Al had 4 N at 1.86 to 2.00 Å, and lies 0.3 Å off the site, and 2 Al atoms have moved 0.8 to 0.9 Å away from the defect's site. At a charge of +1, with two unpaired electrons and 91% of the atoms' spin on one Cr, it has 4 N at 1.79 to 1.95 Å, where Al had 4 N at 1.86 to 2.00 Å. At a charge of 0, with three unpaired electrons and 93% of the atoms' spin on one Cr, it has 4 N at 1.91 to 2.07 Å, where Al had 4 N at 1.86 to 2.00 Å. At a charge of −1, with four unpaired electrons and 90% of the atoms' spin on one Cr, it has 4 N at 2.04 to 2.31 Å, where Al had 4 N at 1.86 to 2.00 Å.", "The defect's own relaxation in DD-RSH-CAM gained 0.75 eV at +3, 0.05 eV at +2, 0.03 eV at +1, 0.03 eV at 0, 0.06 eV at −1, 0.07 eV at −2 and 0.06 eV at −3.", "At a charge of +1 the defect can capture an electron from the conduction-band bottom, which frees 2.61 eV. The atoms then move, by 1.4 amu^½ Å in mass-weighted distance, and give 1.03 eV to phonons, so the emission peaks at 1.58 eV. Of that relaxation, 0.20 eV is the correction for the cell's size, mostly for the ions' polarisation beyond it. The motion and its forces are only those within the cell. By the forces that set off that motion, the phonons' mean energy is 83 meV, and so the Huang–Rhys factor is 12. That makes the band 0.69 eV wide at half its height in the cold, and 0.72 eV at 300 K. The two states' parabolas cross 0.60 eV up, which is the classical barrier to capture without light. Any error in DD-RSH-CAM's gap passes into these energies. Stiff modes rule the phonons' mean energy, so the Huang–Rhys factor is a lower bound. This isn't the light of a transition within Cr's own d or f shells, which wasn't calculated. This hybrid's light, as it's calculated here, wasn't checked against measurement.", "At a charge of +1 at least one starting structure didn't settle, or moved atoms too far out for this cell, and is left out. Where Cr has a partly filled d or f shell, its levels are less sure, since its starting structures and spins come mostly from semilocal functionals, and a hybrid too can misplace such a shell. That near the valence-band top, and at so high a charge, (+3/+1) may not lie in the gap at all, given the error of the correction for the cell's size."]}, "run_times": ["HSE06 single point, with a search for lower states, in our DFT code, 2 runs (72 atoms): 175 to 498 s each on 8 vCPUs (AMD EPYC).", "HSE06 relaxation, with a search for lower states, in our DFT code, 10 runs (72 atoms): 117 to 1,651 s each on 8 vCPUs (AMD EPYC, Intel Xeon).", "HSE06 band edges of the host in our DFT code (8 atoms): 15 s on 16 vCPUs (AMD EPYC).", "HSE06 relaxation of the host's own cell in our DFT code (8 atoms): 34 s on 8 vCPUs (AMD EPYC).", "HSE06 band edges of the host in our DFT code (8 atoms): 35 s on 8 vCPUs (Intel Xeon).", "DD-RSH-CAM single point, with a search for lower states, in our DFT code, 2 runs (72 atoms): 261 to 1,102 s each on 8 vCPUs (AMD EPYC, Intel Xeon).", "DD-RSH-CAM relaxation, with a search for lower states, in our DFT code, 10 runs (72 atoms): 179 to 3,601 s each on 8 vCPUs (AMD EPYC, Intel Xeon).", "DD-RSH-CAM band edges of the host in our DFT code (8 atoms): 25 s on 16 vCPUs (AMD EPYC).", "DD-RSH-CAM relaxation of the host's own cell in our DFT code (8 atoms): 42 s on 8 vCPUs (AMD EPYC).", "DD-RSH-CAM band edges of the host in our DFT code (8 atoms): 39 s on 8 vCPUs (AMD EPYC).", "HSE06 single point of a reference in our DFT code, 2 runs (1 to 2 atoms): 12 to 151 s each on 8 vCPUs (AMD EPYC, Intel Xeon).", "r²SCAN single point, with a search for lower states, in our DFT code, 5 runs (72 atoms): 29 to 106 s each on 8 vCPUs (AMD EPYC, Intel Xeon).", "r²SCAN single point of a reference in our DFT code, 2 runs (1 to 2 atoms): 3 to 21 s each on 8 vCPUs (AMD EPYC, Intel Xeon)."]}